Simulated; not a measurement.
{"formula": "Ga2AlTe3", "space_group": "C2/m", "property": "band gap under pressure", "method": {"name": "r²SCAN+rVV10, from cells of slightly less and more volume with the shape and atoms relaxed, at 0 K", "program": "dft", "known_error": "In our tests of r²SCAN on nine mostly stiff crystals without moments, the gap's dE/d ln V was on average 1.0 eV from the measured one and its dE/dP 7 meV per GPa, though a soft crystal's error per GPa can be many times that."}, "notes": ["Its molecules, chains or layers are only weakly bound to one another, so the modulus, and any slope per GPa, is rough.", "The slopes leave out spin–orbit coupling, which can change them.", "The remaining notes are on the crystal's structure and ground state.", "The gap in r²SCAN+rVV10 is typically 20 to 30% too narrow, by our tests."], "structure": {"cell": {"a": 17.776, "b": 4.091, "c": 10.638, "beta": 106.62}, "sites": [["Ga", "4i", 0.0625, 0, 0.0847], ["Ga", "4i", 0.3576, 0, 0.5861], ["Al", "4i", 0.2568, 0, 0.7044], ["Te", "4i", 0.0433, 0, 0.3246], ["Te", "4i", 0.342, 0, 0.3282], ["Te", "4i", 0.3471, 0, 0.9498]], "relaxed_in": "r²SCAN+rVV10", "starting_structure": "a calculated one, made by putting other elements into a structure from the Materials Project or the Crystallography Open Database and relaxing it with the learned potential PET-OMat"}, "values": {"gap_slope_with_pressure_meV_per_GPa": -96.7, "gap_slope_with_log_volume_eV": 1.84, "least_direct_gap_slope_with_log_volume_eV": 1.44, "hydrostatic_bulk_modulus_GPa": 19.0}, "ground_state": {"method": "r²SCAN+rVV10", "program": "dft", "energy_above_hull_meV_per_atom": 0, "band_gap_eV": 1.54, "band_gap_with_spin_orbit_eV": 1.49, "magnetic_order": "none"}, "notes_on_the_results": {"notes": ["With 2% less and more volume (steps of 0.02 in ln V), and the shape and atoms relaxed, the pressure changes by +0.42 and −0.34 GPa, which is a bulk modulus of 19.0 GPa. Each 1% of volume changes a by 0.60%, b by 0.12% and c by 0.46%, and the angles too.", "The r²SCAN+rVV10 gap changes by −36 meV when squeezed and by +37 meV when stretched, so dE/d ln V is 1.84 eV and dE/dP is −96.7 meV per GPa.", "The least direct gap changes by −30 meV when squeezed and by +28 meV when stretched, so its dE/d ln V is 1.44 eV and its dE/dP is −75.7 meV per GPa."]}, "run_times": {"this_property": ["r²SCAN+rVV10 relaxation in a fixed cell, 9 runs (12 atoms, 120 k-points): from 12 s (1 step) to 28 s (5 steps) on 16 vCPUs (AMD EPYC), summing to 3.3 min.", "r²SCAN+rVV10 single point with band energies, 3 runs (12 atoms, 36 k-points, bands at 40 k-points): 9 to 10 s each on 16 vCPUs (AMD EPYC), summing to 28 s.", "Together these used 60 vCPU-minutes."]}}